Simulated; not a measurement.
{"formula": "BiRhIrO6", "space_group": "P4_2nm", "property": "plasma frequency and Fermi velocity", "method": {"name": "r²SCAN", "program": "The DFT code and BoltzTraP2 26.3.1", "known_error": "In our tests on 28 metals, its plasma frequencies missed the measured ones by 13% in the median and were mostly too high, most of all in the magnets Fe and FeSn, at 1.7 and 2.6 times the measured."}, "notes": ["BoltzTraP2 interpolated the bands from 448 irreducible k-points. The sums over the Fermi surface are at 300 K, without spin–orbit coupling. The plasma frequency is Drude's, unscreened. All electrons are taken to have one mean free path λ, which isn't calculated. Correlations that make electrons heavier are left out.", "These are the figures of the magnetic order that is given, and can change much with that order.", "The remaining notes are on the crystal's structure and ground state.", "Without a U, r²SCAN can turn an insulating oxide or halide with moments into a metal.", "The magnetic orders were compared without spin–orbit coupling, which is strong on Ir, and can change which is lowest.", "r²SCAN can give a metal moments that are too large, or that the real one lacks, and can choose the wrong order."], "caution": "The crystal's structure or ground state is in some doubt; see the notes after the results.", "values": {"plasma_frequency_eV": 1.59, "rms_fermi_velocity_1e5_m_per_s": 1.81, "resistivity_times_mean_free_path_1e-16_ohm_m2": 45.3, "lowest_plasma_frequency_eV": 1.03, "highest_plasma_frequency_eV": 1.81, "resistivity_times_mean_free_path_along_best_axis_1e-16_ohm_m2": 36.6, "resistivity_times_mean_free_path_along_worst_axis_1e-16_ohm_m2": 86.2}, "structure": {"cell": {"a": 4.695, "c": 9.712}, "sites": [["Bi", "2a", 0, 0, 0], ["Rh", "2a", 0, 0, 0.333], ["Ir", "2a", 0, 0, 0.6679], ["O", "4c", 0.1752, 0.1752, 0.5014], ["O", "4c", 0.1974, 0.1974, 0.8227], ["O", "4c", 0.2058, 0.2058, 0.1775]], "relaxed_in": "r²SCAN", "starting_structure": "a calculated one from the Alexandria database"}, "ground_state": {"method": "r²SCAN", "program": "dft", "energy_above_hull_meV_per_atom": 91, "magnetic_order": "antiferromagnetic", "kind_of_order_is_decided_in_this_method": false}, "notes_on_the_results": {"notes": ["The plasma frequency is 1.81 eV in the ab plane and 1.03 along c, with a root mean square of 1.59. On their own k-mesh, these sums have 0.35 states per eV and atom at the Fermi level.", "The resistivity times λ is 36.6 × 10⁻¹⁶ Ω m² in the ab plane and 86.2 along c, with a harmonic mean of 45.3.", "The remaining notes are on the crystal's structure and ground state.", "The magnetic order is undecided, since the lowest states are too close to rank with confidence."]}, "run_times": {"this_property": ["r²SCAN single point with band energies, 5 runs (18 atoms, 432 k-points, spin-polarised): from 25 s (bands at 82 k-points) to 2.1 min (bands at 448 k-points) on 16 vCPUs, summing to 7.0 min.", "BoltzTraP2, band interpolation and Boltzmann transport, 3 runs (18 atoms, 12 bands): from 7 s (82 irreducible k-points) to 12 s (448 irreducible k-points) on 4 vCPUs (AMD EPYC), summing to 27 s.", "Together these used 1.9 vCPU-hours."]}}